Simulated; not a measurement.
{"formula": "Tl3Fe2Se4", "space_group": "C2/m", "property": "Bader charges", "method": {"name": "r²SCAN+rVV10, with Bader's analysis of the density", "program": "our DFT code", "known_error": "In our tests on over 100 crystals, our DFT code's and VASP's mean charges of an element differed by 0.01 e in the median, and by about 0.3 e at most, in perchlorates, where our DFT code's match a calculation with all the electrons."}, "notes": ["A Bader charge is not an oxidation state: in a salt it's usually smaller, and in an alloy it also counts how the atoms share the space.", "Our own script averages the atoms' charges, and gives any maximum of the density on a bond between two like atoms of a non-metal or metalloid to those atoms.", "The values leave out spin–orbit coupling.", "The remaining notes are on the crystal's structure and ground state.", "r²SCAN's large moments can open a gap in a chalcogenide or pnictide of Fe, Co or Ni that is really a metal, as FeSe is, though a real gap may also be over twice as wide.", "r²SCAN+rVV10 can choose the wrong magnetic order, or give one to a crystal that really has none."], "caution": "The crystal's structure or ground state is in some doubt; see the notes after the results.", "values": {"mean_charges_e": {"Tl": 0.54, "Fe": 0.89, "Se": -0.85}, "mean_basin_volumes_Å3": {"Tl": 31.1, "Fe": 12.9, "Se": 30.7}}, "structure": {"cell": {"a": 14.887, "b": 3.992, "c": 9.41, "beta": 120.11}, "sites": [["Tl", "2a", 0, 0, 0], ["Tl", "4i", 0.3719, 0, 0.2525], ["Fe", "4i", 0.2992, 0, 0.6165], ["Se", "4i", 0.1163, 0, 0.4109], ["Se", "4i", 0.3055, 0, 0.8707]], "relaxed_in": "r²SCAN+rVV10", "starting_structure": "a calculated one from the Alexandria database"}, "ground_state": {"method": "r²SCAN+rVV10", "program": "our DFT code", "energy_above_hull_meV_per_atom": 9, "magnetic_order": "antiferromagnetic"}, "notes_on_the_results": {"notes": ["The remaining notes are on the crystal's structure and ground state.", "In its magnetic order, a distortion strains the crystal by up to 1.8% and shifts atoms by up to 0.09 Å, which is averaged out in the structure that is given."]}, "run_times": {"this_property": ["Our DFT code, r²SCAN+rVV10 single point with Bader charges (18 atoms, 80 k-points, spin-polarised): 51 s on 16 vCPUs (Intel Xeon)."]}}